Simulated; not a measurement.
{"formula": "Sr2MgCu4Si3", "space_group": "P-4m2", "property": "plasma frequency and Fermi velocity", "method": {"name": "r²SCAN", "program": "The DFT code and BoltzTraP2 26.3.1", "known_error": "In our tests on 28 metals, its plasma frequencies missed the measured ones by 13% in the median and were mostly too high, most of all in the magnets Fe and FeSn, at 1.7 and 2.6 times the measured."}, "notes": ["BoltzTraP2 interpolated the bands from 288 irreducible k-points. The sums over the Fermi surface are at 300 K, without spin–orbit coupling. The plasma frequency is Drude's, unscreened. All electrons are taken to have one mean free path λ, which isn't calculated. Correlations that make electrons heavier are left out."], "values": {"plasma_frequency_eV": 4.63, "rms_fermi_velocity_1e5_m_per_s": 6.44, "resistivity_times_mean_free_path_1e-16_ohm_m2": 15.9, "lowest_plasma_frequency_eV": 4.37, "highest_plasma_frequency_eV": 4.75, "resistivity_times_mean_free_path_along_best_axis_1e-16_ohm_m2": 15.0, "resistivity_times_mean_free_path_along_worst_axis_1e-16_ohm_m2": 18.1}, "structure": {"cell": {"a": 4.224, "c": 10.108}, "sites": [["Sr", "2g", 0, 0.5, 0.262], ["Mg", "1a", 0, 0, 0], ["Cu", "1c", 0.5, 0.5, 0.5], ["Cu", "1d", 0, 0, 0.5], ["Cu", "2g", 0, 0.5, 0.8601], ["Si", "1b", 0.5, 0.5, 0], ["Si", "2g", 0, 0.5, 0.6214]], "relaxed_in": "r²SCAN", "starting_structure": "a calculated one from the Alexandria database"}, "ground_state": {"method": "r²SCAN", "program": "dft", "energy_above_hull_meV_per_atom": 75, "magnetic_order": "none"}, "notes_on_the_results": {"notes": ["The plasma frequency is 4.75 eV in the ab plane and 4.37 along c, with a root mean square of 4.63. On their own k-mesh, these sums have 0.36 states per eV and atom at the Fermi level.", "The resistivity times λ is 15.0 × 10⁻¹⁶ Ω m² in the ab plane and 18.1 along c, with a harmonic mean of 15.9."]}, "run_times": {"this_property": ["r²SCAN single point with band energies (10 atoms, 256 k-points, bands at 50 k-points): 26 s on 4 vCPUs (Intel Xeon).", "r²SCAN single point with band energies, 4 runs (10 atoms, 256 k-points): from 14 s (bands at 320 k-points) to 27 s (bands at 126 k-points) on 16 vCPUs, summing to 82 s.", "BoltzTraP2, band interpolation and Boltzmann transport, 3 runs (10 atoms, 7 bands): from 6 s (50 irreducible k-points) to 8 s (288 irreducible k-points) on 4 vCPUs (Intel Xeon), summing to 21 s.", "Together these used 25 vCPU-minutes."]}}